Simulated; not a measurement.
{"formula": "Ta4FeRh", "space_group": "P4/mcc", "property": "electric field gradients and quadrupole couplings", "method": {"name": "r²SCAN", "program": "dft", "known_error": "In our tests on 74 crystals, none a known magnet or with a U, 83 quadrupole couplings lay typically 10% from the measured ones, but small ones can be far off, and in four salts with nearly degenerate d orbitals Fe's Mössbauer splittings were mostly 1.6 to 3 times too large."}, "notes": ["The gradients are for atoms at rest. Vzz is the tensor's principal value of largest size. A coupling is the size of eQVzz/h, for the isotope's tabulated quadrupole moment Q (Stone, IAEA, INDC(NDS)-0833, 2021).", "Spin–orbit coupling is left out, which can move the gradients at and beside Ta. In our tests it moved some heavy elements' by next to nothing, and Bi's in Bi₂Se₃ by over half.", "The gradients are those of the magnetic state, whose order, uneven filling of the orbitals or slight distortion can give a site a gradient or an asymmetry that the structure's symmetry forbids. Where it makes a site's atoms differ, the largest is given. An NQR line leaves out the hyperfine field of that order, which would split it.", "The remaining notes are on the crystal's structure and ground state.", "r²SCAN puts the magnetic metals Cr, Fe and Co too low in energy beside many of their compounds, so one that has been made can seem unstable, most of all where that element is among its competing phases.", "r²SCAN can give a metal moments that are too large, or that the real one lacks, and can choose the wrong order."], "caution": "Some of these results are doubtful; see the notes after them.", "structure": {"cell": {"a": 6.202, "c": 5.085}, "sites": [["Ta", "8m", 0.1525, 0.3336, 0], ["Fe", "2a", 0, 0, 0.25], ["Rh", "2c", 0.5, 0.5, 0.25]], "relaxed_in": "r²SCAN", "starting_structure": "a calculated one from the Alexandria database"}, "values": {"sites": {"Ta": {"Vzz_1e21_V_per_m2": 11.4, "asymmetry": 0.39, "Vzz_axis": "at right angles to c (towards a neighbouring Ta)", "isotope": "181Ta", "quadrupole_coupling_size_MHz": 876, "highest_NQR_line_MHz": 185}, "Fe": {"Vzz_1e21_V_per_m2": 0.56, "asymmetry": 0.0}, "Rh": {"Vzz_1e21_V_per_m2": -4.82, "asymmetry": 0.0}}}, "ground_state": {"method": "r²SCAN", "program": "dft", "energy_above_hull_meV_per_atom": 108, "magnetic_order": "ferromagnetic"}, "notes_on_the_results": {"notes": ["By Löwdin's projections, Ta's d orbitals hold 4.06 electrons, and dxy + dx²−y² − (dxz + dyz)/2 − dz² is −0.06, with z along the axis of Vzz. These counts move charge from anions to cations, so they compare only between sites with like neighbours, and to about 0.03 electron. A positive imbalance makes Vzz more positive, but uneven p orbitals, which aren't counted, often outweigh it.", "At Fe and Rh, a coarser mesh of k-points may change the gradient by up to a quarter, or by 0.04 × 10²¹ V/m² where it is small."]}, "run_times": {"this_property": ["r²SCAN single point with electric field gradients, 2 runs (12 atoms, spin-polarised): 30 s (432 k-points) and 58 s (900 k-points) on 16 vCPUs (AMD EPYC).", "r²SCAN single point (12 atoms, 432 k-points, spin-polarised): 37 s on 16 vCPUs (AMD EPYC).", "Together these used 33 vCPU-minutes."]}}